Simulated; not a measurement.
{"formula": "LaCo2Sn2", "space_group": "P4/nmm", "property": "altermagnetism and spin splitting", "method": {"name": "r²SCAN", "program": "dft", "known_error": "Its classing of a given order agreed with a second analysis for all 137 antiferromagnets in our tests, so it is as sure as the calculated order and structure."}, "notes": ["The values leave out spin–orbit coupling.", "The remaining notes are on the crystal's structure and ground state.", "r²SCAN puts the magnetic metals Cr, Fe and Co too low in energy beside many of their compounds, so one that has been made can seem unstable, most of all where that element is among its competing phases.", "r²SCAN can give a metal moments that are too large, or that the real one lacks, and can choose the wrong order."], "caution": "The crystal's structure or ground state is in some doubt; see the notes after the results.", "structure": {"origin_choice": 2, "cell": {"a": 4.522, "c": 10.378}, "sites": [["La", "2c", 0.25, 0.25, 0.2363], ["Co", "2a", 0.75, 0.25, 0], ["Co", "2c", 0.25, 0.25, 0.6267], ["Sn", "2b", 0.75, 0.25, 0.5], ["Sn", "2c", 0.25, 0.25, 0.8754]], "relaxed_in": "r²SCAN", "starting_structure": "a calculated one from the Alexandria database"}, "values": {"is_altermagnet": false, "largest_spin_moment_within_a_sphere_μB": 1.66}, "ground_state": {"method": "r²SCAN", "program": "dft", "energy_above_hull_meV_per_atom": 143, "magnetic_order": "antiferromagnetic"}, "notes_on_the_results": {"notes": ["In the calculated order, spins are opposed in half of the Co1–Co1 pairs at 3.20 Å and in half of the Co2–Co2 pairs at 4.14 Å. An element's sites are numbered as they come in the structure. The real crystal's pattern can be another.", "It isn't an altermagnet, since a translation takes one spin's atoms to the other's, which makes the two spins' bands the same at every k-point. None of the orders that were searched is one.", "The remaining notes are on the crystal's structure and ground state.", "Another structure of this formula, one built by analogy with a form of LaCo₂Ge₂, in space group I4/mmm, lies 13 meV per atom below the crystal.", "In its magnetic order, a distortion strains the crystal by up to 0.8% and shifts atoms by up to 0.02 Å, which is averaged out in the structure that is given."]}}